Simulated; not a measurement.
{"formula": "Cu10ZnAl6", "space_group": "P-31m", "property": "optical response and colour of a metal", "method": {"name": "r²SCAN", "program": "dft", "known_error": "In our tests on 21 metals, its reflectance near 633 nm missed the measured one by 4 percentage points in the median, but by 19 to 28 in copper, TiN and AuAl₂, and in an earlier test by 38 in VN."}, "notes": ["The spectrum is that of independent particles, without local fields or spin–orbit coupling. The free electrons' damping isn't calculated, but taken as 0.1 eV. The transitions between bands are smeared by 0.1 eV, and their lifetimes, which would smooth peaks and dips, are left out.", "A reflectance is a flat surface's at normal incidence, and the colour is that of its mirror reflection in daylight. They and ε are means over polarisations. The film is free-standing and has that mean ε, and the sunlight is AM1.5G. The sphere is far smaller than the wavelength, and a value for a range is a mean over photon energy. The dip is the lowest clear local minimum from 390 to 750 nm, and its place is only rough.", "r²SCAN puts the filled d bands of Cu too high, so any transitions from them begin too low, in a true metal by some tenths of an eV.", "The lowest plasmon is taken as the first energy at which ε₁ rises through zero with an ε₂ under 2, or under 5 if that zero is sharp. The strongest peak of energy loss can lie far higher. Over 8 eV ε₁ often grazes zero, so the plasmon can be many eV wide, and another zero could have counted. Its energy hasn't been tested against measurement."], "structure": {"cell": {"a": 7.102, "c": 5.042}, "sites": [["Cu", "2c", "1/3", "2/3", 0], ["Cu", "2d", "1/3", "2/3", 0.5], ["Cu", "6k", 0.3052, 0, 0.3344], ["Zn", "1a", 0, 0, 0], ["Al", "6k", 0.351, 0, 0.8199]], "relaxed_in": "r²SCAN", "starting_structure": "a calculated one from the Alexandria database"}, "values": {"unscreened_plasma_energy_of_free_electrons_eV": 5.76, "least_unscreened_plasma_energy_over_polarisations_eV": 5.49, "polarisation_of_plasmon_and_onset": "along c", "lowest_plasmon_eV": 15.86, "interband_onset_eV": null, "reflectance_percent": {"450 nm": 62, "550 nm": 60, "633 nm": 56, "650 nm": 57}, "permittivity_at_633_nm": {"ε1": -3.5, "ε2": 19}, "dip_in_reflectance": {"wavelength_nm": 620, "reflectance_percent": 56}, "interband_ε2": {"0.5 eV": 154, "0.75 eV": 46, "1 eV": 21, "1.25 eV": 15, "1.5 eV": 18, "2 eV": 19, "3 eV": 16, "5 eV": 5.7}, "plasmonic_quality_−ε1/ε2_at_633_nm": 0.18, "colour_CIELAB": {"L*": 81, "a*": -1, "b*": -2, "C*": 3}, "sunlight_absorbed_by_an_opaque_piece_percent": 30, "daylight_through_a_10_nm_film_percent": 20, "width_of_hyperbolic_range_eV": 0.0, "absorption_of_a_small_sphere_in_water_um2_per_um3": {"400 to 700 nm": 13, "700 to 1350 nm": 4.7}, "mean_interband_ε2_from_800_to_2500_nm": 38}, "ground_state": {"method": "r²SCAN", "program": "dft", "energy_above_hull_meV_per_atom": 73, "magnetic_order": "none"}, "notes_on_the_results": {"notes": ["The free electrons' plasma energy is 5.76 eV (5.5 across c and 6.3 along c). The plasmon is given for light polarised along c, where the crystal conducts best. That polarisation's ε₁ first rises through zero at 1.99 eV, but with an ε₂ of 17 that is too damped to count as a plasmon. The lowest zero that is sharp, or has little loss, is the plasmon at 15.86 eV.", "Up to 8 eV, the mean ε₂ of the transitions between bands has a local peak of 21 at 2.2 eV. For light polarised along c, the ε₂ of the transitions between bands is already over 1 at 0.3 eV, the lowest energy that is looked at, so no onset is given. A clear window, in which it stays under 1 just above the plasmon, is looked for only where the plasmon lies under 5 eV.", "At 633 nm, depending on the polarisation, it reflects 59% across c and 51% along c, a contrast of 8 points.", "The absorption of a small sphere of it in water has no strong, clear peak between 0.5 and 5 eV, but rises to 93 μm² per μm³ by 5 eV. The sphere's plasmon needs ε₁ near −3.5 and a small ε₂.", "From 2.00 eV to 2.11 eV, ε₁ is negative for one polarisation and positive for another. But to count as hyperbolic it has to be larger in size than ε₂ in both, and no such range is 0.05 eV wide. Within that stretch it comes nearest at 2.04 eV, where ε is −4.3 + 22i across c and 0.54 + 18i along c."]}, "run_times": {"this_property": ["r²SCAN single point with independent-particle optics (17 atoms, 324 k-points, 181 bands, k·p interpolation between the k-points): 4.7 min on 4 vCPUs (Intel Xeon)."]}}